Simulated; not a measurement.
{"formula": "AcCr(PO4)2", "space_group": "P-3", "property": "electric field gradients and quadrupole couplings", "method": {"name": "r²SCAN+U (U = 1 eV on Cr)", "program": "dft", "known_error": "In our tests on 74 crystals, none a known magnet or with a U, 83 quadrupole couplings lay typically 10% from the measured ones, but small ones can be far off, and in four salts with nearly degenerate d orbitals Fe's Mössbauer splittings were mostly 1.6 to 3 times too large."}, "notes": ["The gradients are for atoms at rest. Vzz is the tensor's principal value of largest size. A coupling is the size of eQVzz/h, for the isotope's tabulated quadrupole moment Q (Stone, IAEA, INDC(NDS)-0833, 2021). A site's number counts its element's sites in the structure's order.", "We haven't compared a gradient at Ac with measurement, so the known error doesn't cover it.", "The gradients are those of the magnetic state, whose order, uneven filling of the orbitals or slight distortion can give a site a gradient or an asymmetry that the structure's symmetry forbids. Where it makes a site's atoms differ, the largest is given. An NQR line leaves out the hyperfine field of that order, which would split it.", "The values leave out spin–orbit coupling.", "The remaining notes are on the crystal's structure and ground state.", "In our tests on oxides, the gap in r²SCAN with a U missed measured ones by 0.5 eV on average, and was about as often too wide as too narrow.", "r²SCAN+U can choose the wrong magnetic order, or give one to a crystal that really has none."], "caution": "The crystal's structure or ground state is in some doubt; see the notes after the results.", "structure": {"cell": {"a": 4.909, "c": 7.107}, "sites": [["Cr", "1a", 0, 0, 0], ["Ac", "1b", 0, 0, 0.5], ["P", "2d", "1/3", "2/3", 0.2375], ["O", "2d", "1/3", "2/3", 0.4545], ["O", "6g", 0.0735, 0.3391, 0.1759]], "relaxed_in": "r²SCAN+U (U = 1 eV on Cr)", "starting_structure": "a calculated one from the Alexandria database"}, "values": {"sites": {"Cr": {"Vzz_1e21_V_per_m2": -1.18, "asymmetry": 0.0, "isotope": "53Cr", "quadrupole_coupling_size_MHz": 4.28, "highest_NQR_line_MHz": 2.14}, "Ac": {"Vzz_1e21_V_per_m2": -12.1, "asymmetry": 0.0}, "P": {"Vzz_1e21_V_per_m2": -0.24, "asymmetry": 0.0}, "O1": {"Vzz_1e21_V_per_m2": 7.02, "asymmetry": 0.0, "Vzz_axis": "along c (towards a neighbouring P)", "isotope": "17O", "quadrupole_coupling_size_MHz": 4.35, "highest_NQR_line_MHz": 1.3}, "O2": {"Vzz_1e21_V_per_m2": 9.23, "asymmetry": 0.29, "Vzz_axis": "towards a neighbouring P", "isotope": "17O", "quadrupole_coupling_size_MHz": 5.72, "highest_NQR_line_MHz": 1.69}}}, "ground_state": {"method": "r²SCAN+U", "program": "dft", "energy_above_hull_meV_per_atom": 0, "magnetic_order": "ferromagnetic", "kind_of_order_is_decided_in_this_method": false}, "notes_on_the_results": {"notes": ["By Löwdin's projections, O1's p orbital along the axis of Vzz holds 1.56 electrons, and the two across it 1.73 each on average; O2's p orbital along the axis of Vzz holds 1.54 electrons, and the two across it 1.77 each on average. These counts move charge from anions to cations, so they compare only between sites with like neighbours, and to about 0.03 electron. In our tests such counts followed large changes of a gradient, but not always those of about 10%.", "The remaining notes are on the crystal's structure and ground state.", "The magnetic order is undecided, since the lowest states are too close to rank with confidence.", "The gap depends on the order: in r²SCAN+U and on the same k-points, another state, with opposed spins and no net moment, has a gap that is 0.12 eV wider."]}, "run_times": {"this_property": ["r²SCAN+U single point with electric field gradients (12 atoms, 288 k-points, spin-polarised): 20 s on 16 vCPUs (Intel Xeon).", "r²SCAN+U single point (12 atoms, 288 k-points, spin-polarised): 30 s on 16 vCPUs (Intel Xeon).", "Together these used 13 vCPU-minutes."]}}